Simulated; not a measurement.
{"formula": "YAu2In4", "space_group": "P2_1/m", "property": "Mössbauer parameters", "of": {"nucleus": "197Au"}, "method": {"name": "r²SCAN", "program": "dft", "known_error": "Those of linear gold(I) were 11 to 38% too small, and those of square-planar gold(III) up to 1.9 mm/s off, most of all where the measured one is near zero."}, "notes": ["Spin–orbit coupling is left out, which can move the gradients at and beside Au and In. In our tests it moved some heavy elements' by next to nothing, and Bi's in Bi₂Se₃ by over half.", "Where the asymmetry is near 1, the signs and Vzz's axis say little.", "The line was fitted to shifts from −1.47 to +2.45 mm/s, so one outside that range may be further off."], "caution": "Some of these results are doubtful; see the notes after them.", "structure": {"cell": {"a": 7.666, "b": 4.502, "c": 9.658, "beta": 107.6}, "sites": [["Y", "2e", 0.1719, 0.25, 0.2886], ["Au", "2e", 0.7219, 0.25, 0.923], ["Au", "2e", 0.7256, 0.25, 0.4422], ["In", "2e", 0.0924, 0.25, 0.6236], ["In", "2e", 0.0961, 0.25, 0.9286], ["In", "2e", 0.5058, 0.25, 0.6315], ["In", "2e", 0.5338, 0.25, 0.1307]], "relaxed_in": "r²SCAN", "starting_structure": "a calculated one from the Alexandria database"}, "values": {"sites": {"Au1": {"isomer_shift_mm_per_s": null, "quadrupole_splitting_mm_per_s": 0.68, "Vzz_1e21_V_per_m2": 6.37, "asymmetry": 0.17, "Vzz_axis": "at 34° to its shortest bond (to In)"}, "Au2": {"isomer_shift_mm_per_s": null, "quadrupole_splitting_mm_per_s": 0.73, "Vzz_1e21_V_per_m2": 6.0, "asymmetry": 0.98}}}, "ground_state": {"method": "r²SCAN", "program": "dft", "energy_above_hull_meV_per_atom": 43, "magnetic_order": "none"}, "notes_on_the_results": {"notes": ["The parameters are for atoms at rest. Velocities are for the γ ray of 77.3 keV. The splitting has the sign of eQVzz, for the ground level's tabulated quadrupole moment Q of +547 mb (Stone, IAEA, INDC(NDS)-0833, 2021). A site's number counts its element's sites in the structure's order.", "At Au1 the isomer shift comes out as +3.15 mm/s.", "At Au1, a coarser mesh of k-points changes the quadrupole splitting by 0.04 mm/s.", "At Au2 the isomer shift comes out as +2.96 mm/s.", "At Au2, a coarser mesh of k-points changes the quadrupole splitting by 0.04 mm/s.", "At Au2 the asymmetry is so near 1 that the quadrupole splitting and Vzz have no sign.", "By Löwdin's projections in the DFT code, Au1's d orbitals hold 9.59 electrons, and dxy + dx²−y² − (dxz + dyz)/2 − dz² is −0.01, with z along the axis of Vzz; Au2's d orbitals hold 9.59 electrons, and dxy + dx²−y² − (dxz + dyz)/2 − dz² is +0.02, with z along the axis of Vzz. These counts move charge from anions to cations, so they compare only between sites with like neighbours, and to about 0.03 electron. A positive imbalance makes Vzz more positive, but uneven p orbitals, which aren't counted, often outweigh it.", "The isomer shift is against a source in Pt, from the density at the nucleus by a straight line that is fitted to the measured shifts of 12 sites. It misses those by nearly a fifth of their range, so the shift isn't given as a value."]}, "run_times": {"this_property": ["r²SCAN single point with electric field gradients (14 atoms, 588 k-points): 55 s on 16 vCPUs (Intel Xeon).", "r²SCAN single point with electric field gradients on a coarser k-mesh as a check (14 atoms, 280 k-points): 74 s on 4 vCPUs (Intel Xeon).", "r²SCAN single point (14 atoms, 280 k-points): 19 s on 16 vCPUs (AMD EPYC).", "Together these used 25 vCPU-minutes."]}}